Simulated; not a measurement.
{"formula": "Hg3Se2Cl2", "space_group": "I2_13", "property": "electronic permittivity and Born charges", "method": {"name": "HSE06 perturbation theory, with the ions held, on the structure from r²SCAN+rVV10", "program": "dft", "known_error": "In our tests of HSE06 on 19 crystals without moments, the electronic permittivity was typically 2% from the measured one, and at worst 35% too low."}, "notes": ["The indices and the reflectance, at normal incidence, hold well below the gap and above the vibrations, and the polarisability is by Clausius and Mossotti's relation.", "Tensors have x along a and y in the plane of a and b, and a Born tensor is that of the atom at its site's listed position, with a row for each direction of the field.", "The structure's stability wasn't tested in HSE06.", "The values leave out spin–orbit coupling.", "The remaining notes are on the crystal's structure and ground state.", "The gap in r²SCAN+rVV10 is typically 20 to 30% too narrow, by our tests."], "structure": {"cell": {"a": 9.058}, "sites": [["Hg", "12b", 0.3084, 0, 0.25], ["Se", "8a", 0.2768, 0.2768, 0.2768], ["Cl", "8a", 0.0189, 0.0189, 0.0189]], "relaxed_in": "r²SCAN+rVV10", "starting_structure": "a measured one from the Crystallography Open Database"}, "values": {"electronic_permittivity": 5.25, "refractive_index": 2.29, "principal_refractive_indices": [2.291, 2.291, 2.291], "birefringence": 0.0, "reflectance_below_the_gap": 0.154, "electronic_polarisability_Å3_per_formula_unit": 26.0, "electronic_permittivity_tensor": [[5.25, 0, 0], [0, 5.25, 0], [0, 0, 5.25]], "born_charges_e": [{"site": "Hg", "mean": 2.04, "tensor": [[1.74, 0, 0], [0, 2.33, -0.11], [0, -0.6, 2.04]]}, {"site": "Se", "mean": -1.15, "tensor": [[-1.15, 0.22, 0.31], [0.31, -1.15, 0.22], [0.22, 0.31, -1.15]]}, {"site": "Cl", "mean": -1.9, "tensor": [[-1.9, 0.18, 0.42], [0.42, -1.9, 0.18], [0.18, 0.42, -1.9]]}]}, "ground_state": {"method": "r²SCAN+rVV10", "program": "dft", "energy_above_hull_meV_per_atom": 0, "magnetic_order": "none"}, "run_times": {"this_property": ["HSE06 single point (14 atoms, 3×3×3 k-mesh): 38 s on 16 vCPUs (Intel Xeon).", "HSE06 DFPT permittivity and Born charges with their ground state (14 atoms, 3×3×3 k-mesh, further k-points of its own for the field's response): 2.9 min on 32 vCPUs (Intel Xeon).", "Together these used 1.7 vCPU-hours."]}}